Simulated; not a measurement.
{"formula": "VOF2", "space_group": "P1", "property": "electric field gradients and quadrupole couplings", "method": {"name": "r²SCAN+U (U = 1 eV on V)", "program": "dft", "known_error": "In our tests on 74 crystals, none a known magnet or with a U, 83 quadrupole couplings lay typically 10% from the measured ones, but small ones can be far off, and in four salts with nearly degenerate d orbitals Fe's Mössbauer splittings were mostly 1.6 to 3 times too large."}, "notes": ["The gradients are for atoms at rest. Vzz is the tensor's principal value of largest size. A coupling is the size of eQVzz/h, for the isotope's tabulated quadrupole moment Q (Stone, IAEA, INDC(NDS)-0833, 2021). A site's number counts its element's sites in the structure's order.", "The gradients are those of the magnetic state, whose order, uneven filling of the orbitals or slight distortion can give a site a gradient or an asymmetry that the structure's symmetry forbids. Where it makes a site's atoms differ, the largest is given. An NQR line leaves out the hyperfine field of that order, which would split it.", "The remaining notes are on the crystal's structure and ground state.", "In our tests on five chlorides and bromides, the gap in r²SCAN with a U was up to 1.5 eV too narrow. We have tested no fluoride, whose gap may be several eV too narrow.", "r²SCAN+U can choose the wrong magnetic order, or give one to a crystal that really has none.", "A U can give moments to a compound with one d electron that really has none, as it does the metal SrVO₃, and VO₂, whose ions really pair."], "caution": "Some of these results are doubtful; see the notes after them.", "structure": {"cell": {"a": 5.095, "b": 5.305, "c": 11.574, "alpha": 100.88, "beta": 102.41, "gamma": 89.98}, "sites": [["V", "1a", 0, 0, 0], ["V", "1a", 0.1535, 0.1074, 0.3269], ["V", "1a", 0.333, 0.3304, 0.6684], ["V", "1a", 0.4857, 0.5057, 0.9936], ["V", "1a", 0.6562, 0.6468, 0.3332], ["V", "1a", 0.8189, 0.8352, 0.6609], ["O", "1a", 0.2581, 0.1921, 0.022], ["O", "1a", 0.3823, 0.8999, 0.3011], ["O", "1a", 0.5928, 0.5216, 0.6934], ["O", "1a", 0.6548, 0.7442, 0.9734], ["O", "1a", 0.908, 0.8548, 0.3536], ["O", "1a", 0.9842, 0.0745, 0.6392], ["F", "1a", 0.0621, 0.5691, 0.6233], ["F", "1a", 0.1841, 0.6952, 0.0374], ["F", "1a", 0.2712, 0.398, 0.8311], ["F", "1a", 0.3051, 0.205, 0.4981], ["F", "1a", 0.3279, 0.409, 0.3035], ["F", "1a", 0.5119, 0.0207, 0.7012], ["F", "1a", 0.6093, 0.7155, 0.4985], ["F", "1a", 0.6421, 0.5239, 0.163], ["F", "1a", 0.727, 0.2369, 0.9535], ["F", "1a", 0.8578, 0.3517, 0.3635], ["F", "1a", 0.944, 0.0681, 0.1633], ["F", "1a", 0.978, 0.8602, 0.8308]], "relaxed_in": "r²SCAN+U (U = 1 eV on V)", "starting_structure": "a calculated one from the Materials Project"}, "values": {"sites": {"V1": {"Vzz_1e21_V_per_m2": 1.45, "asymmetry": 0.06, "Vzz_axis": "towards a neighbouring O", "isotope": "51V", "quadrupole_coupling_size_MHz": 1.82, "highest_NQR_line_MHz": 0.39}, "V2": {"Vzz_1e21_V_per_m2": -2.27, "asymmetry": 0.82, "Vzz_axis": "at 89° to its shortest bond (to O)", "isotope": "51V", "quadrupole_coupling_size_MHz": 2.86, "highest_NQR_line_MHz": 0.568}, "V3": {"Vzz_1e21_V_per_m2": 1.74, "asymmetry": 0.17, "Vzz_axis": "towards a neighbouring O", "isotope": "51V", "quadrupole_coupling_size_MHz": 2.18, "highest_NQR_line_MHz": 0.467}, "V4": {"Vzz_1e21_V_per_m2": 1.22, "asymmetry": 0.31, "Vzz_axis": "towards a neighbouring O", "isotope": "51V", "quadrupole_coupling_size_MHz": 1.53, "highest_NQR_line_MHz": 0.326}, "V5": {"Vzz_1e21_V_per_m2": -1.89, "asymmetry": 0.66, "Vzz_axis": "at 90° to its shortest bond (to O)", "isotope": "51V", "quadrupole_coupling_size_MHz": 2.38, "highest_NQR_line_MHz": 0.485}, "V6": {"Vzz_1e21_V_per_m2": 1.63, "asymmetry": 0.34, "Vzz_axis": "towards a neighbouring O", "isotope": "51V", "quadrupole_coupling_size_MHz": 2.06, "highest_NQR_line_MHz": 0.435}, "O1": {"Vzz_1e21_V_per_m2": -0.88, "asymmetry": 0.22, "isotope": "17O", "quadrupole_coupling_size_MHz": 0.548, "highest_NQR_line_MHz": 0.163}, "O2": {"Vzz_1e21_V_per_m2": 1.05, "asymmetry": 0.63, "isotope": "17O", "quadrupole_coupling_size_MHz": 0.649, "highest_NQR_line_MHz": 0.183}, "O3": {"Vzz_1e21_V_per_m2": -0.93, "asymmetry": 0.2, "isotope": "17O", "quadrupole_coupling_size_MHz": 0.574, "highest_NQR_line_MHz": 0.171}, "O4": {"Vzz_1e21_V_per_m2": -0.93, "asymmetry": 0.19, "isotope": "17O", "quadrupole_coupling_size_MHz": 0.576, "highest_NQR_line_MHz": 0.172}, "O5": {"Vzz_1e21_V_per_m2": -1.01, "asymmetry": 0.89, "isotope": "17O", "quadrupole_coupling_size_MHz": 0.623, "highest_NQR_line_MHz": 0.168}, "O6": {"Vzz_1e21_V_per_m2": -0.95, "asymmetry": 0.2, "isotope": "17O", "quadrupole_coupling_size_MHz": 0.585, "highest_NQR_line_MHz": 0.174}, "F1": {"Vzz_1e21_V_per_m2": 12.1, "asymmetry": 0.05}, "F2": {"Vzz_1e21_V_per_m2": 10.9, "asymmetry": 0.36}, "F3": {"Vzz_1e21_V_per_m2": 11.1, "asymmetry": 0.37}, "F4": {"Vzz_1e21_V_per_m2": 13.0, "asymmetry": 0.1}, "F5": {"Vzz_1e21_V_per_m2": 10.8, "asymmetry": 0.11}, "F6": {"Vzz_1e21_V_per_m2": 11.0, "asymmetry": 0.37}, "F7": {"Vzz_1e21_V_per_m2": 11.5, "asymmetry": 0.35}, "F8": {"Vzz_1e21_V_per_m2": 12.5, "asymmetry": 0.04}, "F9": {"Vzz_1e21_V_per_m2": 12.1, "asymmetry": 0.05}, "F10": {"Vzz_1e21_V_per_m2": 10.9, "asymmetry": 0.14}, "F11": {"Vzz_1e21_V_per_m2": 11.5, "asymmetry": 0.32}, "F12": {"Vzz_1e21_V_per_m2": 12.3, "asymmetry": 0.04}}}, "ground_state": {"method": "r²SCAN+U", "program": "dft", "energy_above_hull_meV_per_atom": 21, "magnetic_order": "ferrimagnetic", "kind_of_order_is_decided_in_this_method": false}, "notes_on_the_results": {"notes": ["By Löwdin's projections, V2's d orbitals hold 3.08 electrons, and dxy + dx²−y² − (dxz + dyz)/2 − dz² is −0.19, with z along the axis of Vzz; V3's d orbitals hold 3.10 electrons, and dxy + dx²−y² − (dxz + dyz)/2 − dz² is +0.27, with z along the axis of Vzz; V5's d orbitals hold 3.08 electrons, and dxy + dx²−y² − (dxz + dyz)/2 − dz² is −0.18, with z along the axis of Vzz. These counts move charge from anions to cations, so they compare only between sites with like neighbours, and to about 0.03 electron. A positive imbalance makes Vzz more positive, but uneven p orbitals, which aren't counted, often outweigh it.", "Where the asymmetry is near 1, Vzz's sign and axis say little.", "The remaining notes are on the crystal's structure and ground state.", "The crystal lies 21 meV per atom above another structure of this formula, one from our own calculations in space group Cc.", "The magnetic order is undecided, since the lowest states are too close to rank with confidence.", "The electrons with a U may settle in several states, and this is the lowest that a search found in this cell."]}, "run_times": {"this_property": ["r²SCAN+U single point with electric field gradients (24 atoms, 192 k-points, spin-polarised): 1.8 min on 16 vCPUs (AMD EPYC).", "r²SCAN+U single point (24 atoms, 192 k-points, spin-polarised): 1.9 min on 16 vCPUs (AMD EPYC).", "Together these used 59 vCPU-minutes."]}}